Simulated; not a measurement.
{"series": "ZrCl2* + H* → ZrCl* + HCl*, on the clean faces of conductors", "what_changes": "the face", "about": "These values are gathered from the members' own records, and the series may have further members that aren't given here. A pair of members is compared in the methods that have both. The methods disagree on it if two put it in opposite orders, each by more than any stated margin, and it's otherwise too close to tell if one is within that margin. Signs are counted likewise. A percentage is null where the mean size is within the margin. Agreement between methods doesn't show that they're right.", "quantities": [{"quantity": "the reaction's energy, in eV", "methods_and_checks": ["Plane-wave PAW DFT. rev-vdW-DF2 made the structures and vibrations, from starts that learned potentials proposed, and r²SCAN+rVV10, optB88-vdW and RPBE are single points on those structures. optB88-vdW is close kin to rev-vdW-DF2, so their agreement shows little, and RPBE has no dispersion, so it binds large fragments too weakly. A star marks what is adsorbed. Each fragment is alone in its cell on a clean face, where a film that grows is crowded and rough. Energies are electronic, with no zero-point energy unless they say so. Against 9 binding energies of H, O and small molecules on Ru, Rh and Ir, derived from measurements, the mean absolute error was 0.33 eV (29% of the mean size) in rev-vdW-DF2, 0.49 (43%) in r²SCAN+rVV10, 0.33 (29%) in optB88-vdW and 0.29 (25%) in RPBE. In rev-vdW-DF2, all of them were too strong. RPBE's error is mostly that of NH₃ and two alkanes, which it binds too weakly or not at all. In rev-vdW-DF2, 7 differences between them of over 0.2 eV (0.61 on average) were 25% off, and 100% had the right sign. So rev-vdW-DF2 missed our pass mark (0.2 eV and 25%, with differences under 50% off and 85% right in sign). Trends between faces are barely tested. No measured case had a halogen, a precursor or a large ligand, or was on Mo or a compound. In all 26 whole reactions that were checked against tabulated enthalpies (of metal halides, carbonyls and RuO₄), all four methods put the way from the gaseous precursor to the film too far uphill, by a mean 1.6 to 1.9 eV a molecule (47% to 57% of the mean size). Their spread doesn't show this error, and how it's shared among the steps is unknown."], "members": [{"member": "D0₂₃-ZrAl₃(110)", "rev-vdW-DF2": 1.94, "r²SCAN+rVV10": 2.09, "optB88-vdW": 1.98, "RPBE": 1.67}, {"member": "ZrSi₂(021)", "rev-vdW-DF2": 2.06, "r²SCAN+rVV10": 2.22, "optB88-vdW": 2.07, "RPBE": 1.85}], "agreement": {"margin": 0.05, "all methods but RPBE": {"on_each_member's_sign": {"agree": 2, "disagree": 0}, "on_each_pair's_order": {"agree": 1, "disagree": 0}}, "all methods": {"on_each_member's_sign": {"agree": 2, "disagree": 0}, "on_each_pair's_order": {"agree": 1, "disagree": 0}}, "r²SCAN+rVV10 against rev-vdW-DF2": {"on_each_member's_sign": {"agree": 2, "disagree": 0}, "on_each_pair's_order": {"agree": 1, "disagree": 0}, "mean_difference": 0.155, "mean_absolute_difference_as_percent_of_the_mean_size": 7.8, "mean_absolute_difference_in_changes_between_members_as_percent_of_their_mean_size": 8.3}, "optB88-vdW against rev-vdW-DF2": {"on_each_member's_sign": {"agree": 2, "disagree": 0}, "on_each_pair's_order": {"agree": 1, "disagree": 0}, "mean_difference": 0.025, "mean_absolute_difference_as_percent_of_the_mean_size": 1.2, "mean_absolute_difference_in_changes_between_members_as_percent_of_their_mean_size": 25.0}, "RPBE against rev-vdW-DF2": {"on_each_member's_sign": {"agree": 2, "disagree": 0}, "on_each_pair's_order": {"agree": 1, "disagree": 0}, "mean_difference": -0.24, "mean_absolute_difference_as_percent_of_the_mean_size": 12.0, "mean_absolute_difference_in_changes_between_members_as_percent_of_their_mean_size": 50.0}}}, {"quantity": "the barrier, as the rise from the reactants to the highest of them, the top and the products, in eV", "methods_and_checks": ["Plane-wave PAW DFT. rev-vdW-DF2 made the structures and vibrations, from starts that learned potentials proposed, and r²SCAN+rVV10, optB88-vdW and RPBE are single points on those structures. optB88-vdW is close kin to rev-vdW-DF2, so their agreement shows little, and RPBE has no dispersion, so it binds large fragments too weakly. A star marks what is adsorbed. Each fragment is alone in its cell on a clean face, where a film that grows is crowded and rough. Energies are electronic, with no zero-point energy unless they say so. Against 15 barriers of small molecules on Ru, Rh, Ir and NiAl, derived from measurements (three are those of functionals that match molecular beams, one of them RPBE), the mean absolute error was 0.41 eV (46% of the mean size) in rev-vdW-DF2, 0.50 (55%) in r²SCAN+rVV10, 0.35 (39%) in optB88-vdW and 0.16 (18%) in RPBE. On average rev-vdW-DF2 put the 7 from the gas 0.56 eV (77%) too low, the 5 splittings on the surface 0.29 eV (31%) too low and the 3 recombinations 0.28 eV (22%) too high. In rev-vdW-DF2, 29 differences between them of over 0.2 eV (0.87 on average) were 58% off, and 86% had the right sign. So rev-vdW-DF2 missed our pass mark (0.2 eV and 25%, with differences under 50% off and 85% right in sign). RPBE met it. Trends between faces are barely tested. No measured case had a halogen, a precursor or a large ligand, or was on Mo or a silicide. In all 26 whole reactions that were checked against tabulated enthalpies (of metal halides, carbonyls and RuO₄), all four methods put the way from the gaseous precursor to the film too far uphill, by a mean 1.6 to 1.9 eV a molecule (47% to 57% of the mean size). Their spread doesn't show this error, and how it's shared among the steps is unknown."], "members": [{"member": "D0₂₃-ZrAl₃(110)", "note": "The minimum just before the top, with the reactants side by side, lies 0.11 eV below them apart, so the barrier from there is that much higher.", "rev-vdW-DF2": 1.96, "r²SCAN+rVV10": 2.09, "optB88-vdW": 1.99, "RPBE": 1.75}, {"member": "ZrSi₂(021)", "rev-vdW-DF2": 2.06, "r²SCAN+rVV10": 2.22, "optB88-vdW": 2.07, "RPBE": 1.85}], "agreement": {"margin": 0.05, "all methods but RPBE": {"on_each_member's_sign": {"agree": 2, "disagree": 0}, "on_each_pair's_order": {"agree": 1, "disagree": 0}}, "all methods": {"on_each_member's_sign": {"agree": 2, "disagree": 0}, "on_each_pair's_order": {"agree": 1, "disagree": 0}}, "r²SCAN+rVV10 against rev-vdW-DF2": {"on_each_member's_sign": {"agree": 2, "disagree": 0}, "on_each_pair's_order": {"agree": 1, "disagree": 0}, "mean_difference": 0.145, "mean_absolute_difference_as_percent_of_the_mean_size": 7.2, "mean_absolute_difference_in_changes_between_members_as_percent_of_their_mean_size": 30.0}, "optB88-vdW against rev-vdW-DF2": {"on_each_member's_sign": {"agree": 2, "disagree": 0}, "on_each_pair's_order": {"agree": 1, "disagree": 0}, "mean_difference": 0.02, "mean_absolute_difference_as_percent_of_the_mean_size": 1.0, "mean_absolute_difference_in_changes_between_members_as_percent_of_their_mean_size": 20.0}, "RPBE against rev-vdW-DF2": {"on_each_member's_sign": {"agree": 2, "disagree": 0}, "on_each_pair's_order": {"agree": 1, "disagree": 0}, "mean_difference": -0.21, "mean_absolute_difference_as_percent_of_the_mean_size": 10.4, "mean_absolute_difference_in_changes_between_members_as_percent_of_their_mean_size": 0.0}}}]}